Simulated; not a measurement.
{"formula": "Sr3MnSi2O8", "space_group": "P-3m1", "property": "magnetic ground state among collinear orders", "method": {"name": "r²SCAN+U (U = 1.7 eV on Mn)", "program": "dft", "known_error": "On oxides and halides with a U in our tests, it told rightly whether a magnet has a net moment or is an antiferromagnet in 158 of 184, missed measured ordered moments by 0.3 μB on average, and gave an order to 10 of 11 that really have none. Its competing phases and elements may have used one too. Put on one zero, their energies agreed within 0.13 meV per atom in nine of ten, but about one magnetic run in fifty ended in another state."}, "notes": ["The moments are spins alone, and a site's is that within a sphere whose radius is about 0.4 of its atom's shortest bond.", "In our tests on oxides of divalent Mn or Ni, the gap in r²SCAN with a U was mostly too narrow, by up to 1.8 eV.", "The nearest spins form triangles, whose three spins can't all be opposed. So a non-collinear order, which this search leaves out, may be lower."], "caution": "Some of these results are doubtful; see the notes after them.", "structure": {"cell": {"a": 5.519, "c": 6.988}, "sites": [["Sr", "1a", 0, 0, 0], ["Sr", "2d", "1/3", "2/3", 0.3425], ["Mn", "1b", 0, 0, 0.5], ["Si", "2d", "1/3", "2/3", 0.7852], ["O", "2d", "1/3", "2/3", 0.0131], ["O", "6i", 0.1754, 0.8246, 0.6928]], "relaxed_in": "r²SCAN+U (U = 1.7 eV on Mn)", "starting_structure": "a calculated one from the Alexandria database"}, "values": {"magnetic_order": "antiferromagnetic", "kind_of_order_is_decided_in_this_method": true, "net_moment_μB_per_formula_unit": 0.0, "site_moments_μB": {"Mn": [4.24, -4.24]}, "list_of_orders": [{"order": "the ground state's order (spins opposed in 2/3 of the Mn–Mn pairs at 5.52 Å and none at 6.99 Å)", "energy_meV_per_magnetic_atom": -2.0}, {"order": "spins opposed in 2/3 of the Mn–Mn pairs at 5.52 Å and all at 6.99 Å", "energy_meV_per_magnetic_atom": -2.0}, {"order": "spins opposed in none of the Mn–Mn pairs at 5.52 Å and all at 6.99 Å", "energy_meV_per_magnetic_atom": 0.0}, {"order": "parallel spins", "energy_meV_per_magnetic_atom": 0}]}, "ground_state": {"method": "r²SCAN+U", "program": "dft", "energy_above_hull_meV_per_atom": 15}, "notes_on_the_results": {"notes": ["By their coarse meshes of k-points, the list's energies can be several meV off.", "Spins are opposed in 2/3 of the Mn–Mn pairs at 5.52 Å and in none at 6.99 Å. The spins form alternating (100) layers, 4.8 Å apart.", "This is the lowest state found from four collinear starts. The list's distances and energies, per Mn, are from rougher runs with fewer k-points, on the structure relaxed from parallel spins. With the full k-points, and relaxed only where that promised a gain, this state lies 2.0 meV per Mn below parallel spins. Relaxing this order promised next to no gain, so its structure is the one to which the parallel start relaxed."]}}